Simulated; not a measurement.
{"series": "Mn in place of Al at the grain boundaries of RuAl (CsCl type)", "what_changes": "the boundary", "about": "These values are gathered from the members' own records, and the series may have further members that aren't given here. A pair of members is compared in the methods that have both. The methods disagree on it if two put it in opposite orders, each by more than any stated margin, and it's otherwise too close to tell if one is within that margin. Signs are counted likewise. A percentage is null where the mean size is within the margin. Agreement between methods doesn't show that they're right.", "quantities": [{"quantity": "segregation energy, in eV: the guest's lowest form at the boundary less its lowest in the bulk, so negative where it's bound", "methods_and_checks": ["r²SCAN relaxations, from a learned potential's search, with the other methods as single points on those structures, scaled to their own lattices. They're at 0 K, with one guest in a small periodic cell. A guest is kept to its named sort of site, in the bulk too, though it may prefer another. In our tests on 6 cases in conducting compounds, twice the area moved the lowest segregation energy by 0.03 eV on average (3% of the mean size, and at most 0.05 eV), and the change in the work of separation by 0.02 eV on average (2% of the mean size, and at most 0.03 eV). Harder searches on other potentials found a form over 0.05 eV lower, in the bulk or at the boundary, in 1 of 20 random cases, and on the faces in 1 of 20. The wider cells were of NiAl, RuAl and TiN, the searches were in those, ZrN and TaN, and neither had a silicide or an antisite. Too few measurements could be compared to pass or fail our segregation energies in conducting compounds. Against the only one, a loosely measured free energy in NiAl, r²SCAN bound the guest too strongly, by 438% of the measured size."], "members": [{"member": "Σ3 (112)[1-10] symmetric tilt boundary", "note": "In r²SCAN, at the boundary, the cell without the guest is magnetic, which may be an artefact.", "PBEsol": -0.24, "RPBE": -0.12}, {"member": "Σ5 (210)[001] symmetric tilt boundary", "PBEsol": 0.0}, {"member": "Σ5 (310)[001] symmetric tilt boundary", "r²SCAN": -0.17}, {"member": "Σ7 (321)[-111] symmetric tilt boundary", "r²SCAN": -0.04, "PBEsol": 0.0}, {"member": "Σ3 (111)[1-10] symmetric tilt boundary", "RPBE": 0.04}, {"member": "Σ9 (221)[1-10] symmetric tilt boundary", "r²SCAN": -0.03}]}, {"quantity": "change in the ideal work of separation, in eV for each guest, when the boundary is parted into two free faces, with the guest in its lowest form on or just under either face", "methods_and_checks": ["r²SCAN relaxations, from a learned potential's search, with the other methods as single points on those structures, scaled to their own lattices. They're at 0 K, with one guest in a small periodic cell. A guest is kept to its named sort of site, in the bulk too, though it may prefer another. In our tests on 6 cases in conducting compounds, twice the area moved the lowest segregation energy by 0.03 eV on average (3% of the mean size, and at most 0.05 eV), and the change in the work of separation by 0.02 eV on average (2% of the mean size, and at most 0.03 eV). Harder searches on other potentials found a form over 0.05 eV lower, in the bulk or at the boundary, in 1 of 20 random cases, and on the faces in 1 of 20. The wider cells were of NiAl, RuAl and TiN, the searches were in those, ZrN and TaN, and neither had a silicide or an antisite. Too few measurements could be compared to pass or fail our changes to cohesion in conducting compounds. r²SCAN had the right sign for 0 of 2 guests that mechanical tests find to strengthen NiAl's boundaries, or for 2 of 2 with the guest left where the cut finds it. No other compound was checked."], "members": [{"member": "Σ3 (112)[1-10] symmetric tilt boundary", "note": "In r²SCAN, at the boundary, the cell without the guest is magnetic, which may be an artefact. In r²SCAN, on the faces, the cell without the guest is magnetic, which may be an artefact.", "r²SCAN": 0.04}, {"member": "Σ5 (210)[001] symmetric tilt boundary", "note": "In r²SCAN, on the faces, the cell without the guest is magnetic, which may be an artefact.", "r²SCAN": 0.0}, {"member": "Σ5 (310)[001] symmetric tilt boundary", "note": "In r²SCAN, PBEsol and RPBE, on the faces, the cell without the guest is magnetic, which may be an artefact.", "r²SCAN": -0.02}, {"member": "Σ7 (321)[-111] symmetric tilt boundary", "note": "In r²SCAN, on the faces, the cell without the guest is magnetic, which may be an artefact.", "r²SCAN": 0.08}, {"member": "Σ3 (111)[1-10] symmetric tilt boundary", "r²SCAN": -0.3, "PBEsol": 0.15, "RPBE": -0.17}, {"member": "Σ9 (221)[1-10] symmetric tilt boundary"}]}]}